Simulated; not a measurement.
{"step": "CH3C(CH)CH3* → CH3C(C)CH3* + H*", "face": "W(110)", "about": "Part of a network of reactions for the thermal atomic layer deposition of W on itself. The slab was cut from the crystal at rev-vdW-DF2's lattice (a = 3.172 Å), and is 6.7 Å thick, with its lowest 50% of atoms held. In rev-vdW-DF2's tests of this slab with Cl, CO and an adatom, a finer k-mesh than the energies' moved an energy of adsorption by up to 0.04 eV (2.1%), a wider cell (where the site was the same) by 0.010 eV (0.5%), and more held layers by 0.02 eV (0.8%), where the percentages are of those energies' mean size.", "method": "Plane-wave PAW DFT in our DFT code. rev-vdW-DF2 made the structures and vibrations, from starts that learned potentials proposed, and r²SCAN+rVV10, optB88-vdW and RPBE are single points on those structures. optB88-vdW is close kin to rev-vdW-DF2, so their agreement shows little, and RPBE has no dispersion, so it binds large fragments too weakly. A star marks what is adsorbed. Each fragment is alone in its cell on a clean face, where a film that grows is crowded and rough. Energies are electronic, with no zero-point energy unless they say so. The slab is W64, with its lowest 32 atoms held, in a cell of 1.14 nm² by 25 Å, with a dipole correction. Its k-mesh is 3×3 for structures and 3×3 for energies, which are extrapolated from a Gaussian smearing of 0.2 eV. Each energy had a search for lower electronic states. rev-vdW-DF2's also tested for a magnet, and the other methods have spin only where it found one. Wavenumbers are with the slab held still, so by the reduced mass the stretch of a bond to one of its atoms is too low, by up to about half where that atom is much the lighter. Reactants and products are each at their lowest found, and apart, from runs that aren't among those timed here. Atoms count as bonded within 1.22 times the sum of their covalent radii plus 0.1 Å, and hollows of different stacking aren't told apart.", "search": "The learned potential PET-MAD began 18 scans and 40 guesses with the bonds half made, and refined the lowest, which it also tried at 24 other places. Another learned potential climbed from 32 copies of the lowest tops. DFT tried 3 of the lowest paths, and a lower one may exist. Moves between sites and conformers are taken to be faster than the step. One calculator jumped between all these structures, which is the likely cause of any warning on its trajectory's energy.", "known_errors": ["Against 15 barriers of small molecules on Ru, Rh, Ir and NiAl, derived from measurements (three are those of functionals that match molecular beams, one of them RPBE), the mean absolute error was 0.41 eV (46% of the mean size) in rev-vdW-DF2, 0.50 (55%) in r²SCAN+rVV10, 0.35 (39%) in optB88-vdW and 0.16 (18%) in RPBE. On average rev-vdW-DF2 put the 7 from the gas 0.56 eV (77%) too low, the 5 splittings on the surface 0.29 eV (31%) too low and the 3 recombinations 0.28 eV (22%) too high. In rev-vdW-DF2, 29 differences between them of over 0.2 eV (0.87 on average) were 58% off, and 86% had the right sign. So rev-vdW-DF2 missed our pass mark (0.2 eV and 25%, with differences under 50% off and 85% right in sign). RPBE met it. Trends between faces are barely tested. No measured case had a halogen, a precursor or a large ligand, or was on Mo or a silicide.", "A random 162 steps were searched again on PET-MAD alone, about three times as hard and from another seed. In rev-vdW-DF2 its top was over 0.1 eV lower (about 14% of a typical barrier) in 24, and that much higher in 11. Only 10 of the lower ones were converged saddles that lead to the products, and those were at most 0.5 eV lower.", "As a test of the program alone, VASP made r²SCAN+rVV10 single points on the same structures for 1099 steps of smaller fragments without spin. Its barriers differed from our DFT code's by a mean 0.004 eV (0.6% of their mean size), and by at most 0.03."], "outcome": "The top is a saddle that was converged on DFT's forces, with a negative curvature along its mode. DFT relaxations from its two sides gave the structures before and after it. Those could stop at 0.05 eV/Å, so either may be a shelf and no true minimum.", "top_above_the_reactants_eV": {"rev-vdW-DF2": 0.34, "r²SCAN+rVV10": 0.36, "optB88-vdW": 0.33, "RPBE": 0.31, "range": "0.05 eV, 15% of their mean size (0.03 eV without RPBE)"}, "reaction_energy_eV": {"rev-vdW-DF2": -0.51, "r²SCAN+rVV10": -0.62, "optB88-vdW": -0.52, "RPBE": -0.6, "range": "0.11 eV, 20% of their mean size (0.11 eV without RPBE)", "signs": "agree"}, "rates": {"about": "By transition-state theory, at kT/h over the highest in free energy of the top and the two sides, with no tunnelling, diffusion or count of equivalent paths. Where two fragments meet, a constant is per site, and is to be multiplied by both coverages. The adsorbate's atoms vibrate harmonically on a rigid slab, with imaginary modes and those under 50 cm⁻¹ raised to that, which understates the entropy of what is loosely bound.", "°C": [200, 300, 400], "forward": {"rev-vdW-DF2_zero_point_change_to_the_top_eV": -0.11, "rev-vdW-DF2_prefactor_over_the_top_at_300_°C_per_s": "1.5e+13", "log10_rate_constant_per_s": {"rev-vdW-DF2": [10.7, 11.2, 11.5], "r²SCAN+rVV10": [10.4, 10.9, 11.3], "optB88-vdW": [10.7, 11.2, 11.6], "RPBE": [10.9, 11.4, 11.7], "range": [0.5, 0.5, 0.4], "range_without_RPBE": [0.3, 0.3, 0.3]}}, "backward": {"rev-vdW-DF2_zero_point_change_to_the_top_eV": -0.02, "rev-vdW-DF2_prefactor_over_the_top_at_300_°C_per_s": "5.6e+12", "log10_rate_constant_per_s": {"rev-vdW-DF2": [3.9, 5.5, 6.6], "r²SCAN+rVV10": [2.5, 4.3, 5.6], "optB88-vdW": [3.9, 5.4, 6.6], "RPBE": [3.2, 4.9, 6.1], "range": [1.4, 1.2, 1.0], "range_without_RPBE": [1.4, 1.2, 1.0]}}}, "in_rev-vdW-DF2": {"apart": {"CH3C(CH)CH3*": "C to 3 W; H to 1 W (×2); C to 1 W", "CH3C(C)CH3*": "C to 3 W; C to 1 W", "H*": "H to 3 W"}, "along_the_path": {"before": {"eV_against_the_top_on_the_structures_mesh": -0.34, "parting_C1–H2_Å": 1.17, "bonded": "C to 3 W; H to 1 W (×2); C to 1 W"}, "top": {"eV_against_the_top_on_the_structures_mesh": 0.0, "parting_C1–H2_Å": 1.68, "bonded": "C to 3 W; H to 1 W; C to 1 W"}, "after": {"eV_against_the_top_on_the_structures_mesh": -0.81, "parting_C1–H2_Å": 3.12, "bonded": "C to 3 W; H to 2 W; C to 1 W"}}, "at_the_top": {"bonds_to_the_slab_Å": {"C1–W(s)": [2.13, 2.17, 2.23], "H2–W(s)": [1.78], "C3–W(s)": [2.4]}, "own_bonds_Å": {"C1–C3": 1.43, "C3–C4": 1.52, "C3–C8": 1.51}, "bader_charge_e": -1.06, "bader_charges_e": {"C1": -0.79, "C3": -0.12, "C4": 0.02, "C8": 0.02}, "work_function_eV": {"clean": 5.02, "with_it": 4.58}, "d_band_centre_of_the_bonded_atoms_when_clean_eV": 0.0, "largest_move_of_a_slab_atom_Å": 0.1, "wavenumbers_cm-1": "842i 94 116 151 214 227 247 282 367 416 492 513 547 812 913 952 1000 1025 1144 1314 1330 1347 1373 1416 1422 1444 1743 2696 2890 2894 2972 3010 3010", "structure_Å": "C1 0.00 0.00 1.41; H2 -1.34 0.90 1.85; C3 0.01 -1.09 2.32; C4 -1.15 -1.36 3.25; H5 -1.22 -2.43 3.50; H6 -2.11 -1.04 2.82; H7 -1.01 -0.81 4.20; C8 1.33 -1.54 2.92; H9 1.56 -0.95 3.83; H10 2.21 -1.34 2.26; H11 1.33 -2.61 3.18; W(s) -0.47 -1.71 0.06; W(s) -1.44 0.93 0.08; W(s) 1.35 0.90 0.03"}}, "run_times": ["a search for a fragment's poses with the learned potential PET-MAD (75 atoms): 328 s on 16 vCPUs (AMD EPYC).", "a search for a step's saddles with the learned potential PET-MAD (75 atoms): 371 s on 16 vCPUs (AMD EPYC).", "rev-vdW-DF2 search for a saddle and its ends in our DFT code, with the learned potential PET-MAD choosing the steps, 2 runs (75 atoms): 1,457 to 2,118 s each on 16 vCPUs (Intel Xeon).", "rev-vdW-DF2 relaxation of a slab in our DFT code (64 atoms): 78 s on 16 vCPUs (Intel Xeon).", "rev-vdW-DF2 single point on a slab in our DFT code, with a search for lower electronic states, 3 runs (64 to 75 atoms): 122 to 446 s each on 16 vCPUs (AMD EPYC, Intel Xeon).", "r²SCAN+rVV10 single point on a slab in our DFT code, with a search for lower electronic states, 2 runs (64 to 75 atoms): 151 to 290 s each on 16 vCPUs (AMD EPYC, Intel Xeon).", "optB88-vdW single point on a slab in our DFT code, with a search for lower electronic states, 2 runs (64 to 75 atoms): 45 to 65 s each on 16 vCPUs (AMD EPYC).", "RPBE single point on a slab in our DFT code, with a search for lower electronic states, 2 runs (64 to 75 atoms): 29 to 70 s each on 16 vCPUs (AMD EPYC, Intel Xeon).", "searches for saddles and their ends with a learned potential, and not DFT (75 atoms): 17 s on one shared H100.", "rev-vdW-DF2 force constants of an adsorbate by finite differences in our DFT code, 2 runs (75 atoms): 940 to 1,428 s each on 16 vCPUs (AMD EPYC, Intel Xeon)."]}